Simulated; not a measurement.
{"formula": "RhSBr", "space_group": "C2/m", "property": "band gap", "method": {"name": "HSE06, without phonons or spin–orbit coupling, but for the values that name the coupling", "program": "dft", "known_error": "In our tests on 13 compounds of Ru, Rh or Os without moments, to which it gave under 2.3 eV, HSE06's gap was always wider than the measured one, by 0.35 eV on average."}, "notes": ["HSE06's band edges were sought on its k-mesh, at points where the ground state's bands lie at or near their edges, and where its own levels pointed to a narrower gap. So a place that symmetry doesn't fix is usually taken from those bands, and is only rough.", "Coordinates of k are in the reciprocal axes of the conventional cell."], "values": {"band_gap_eV": 1.82, "gap_type": "indirect", "valence_top_at": "near k = (1.02, 0, −0.38)", "conduction_bottom_at": "zone-boundary point k = (1, 0, −0.5)", "least_direct_gap_eV": 1.87, "least_direct_gap_at": "zone-boundary point k = (1, 0, −0.5)", "band_gap_with_spin_orbit_eV": 1.81}, "structure": {"cell": {"a": 13.204, "b": 3.447, "c": 6.362, "beta": 118.54}, "sites": [["Rh", "4i", 0.2474, 0, 0.2297], ["S", "4i", 0.3515, 0, 0.0256], ["Br", "4i", 0.1209, 0, 0.4428]], "relaxed_in": "r²SCAN+rVV10", "starting_structure": "a calculated one from the Alexandria database"}, "ground_state": {"method": "r²SCAN+rVV10", "program": "dft", "energy_above_hull_meV_per_atom": 27, "band_gap_eV": 0.89, "magnetic_order": "none"}, "notes_on_the_results": {"notes": ["At their nearest, the two edges' k-points lie 0.14 Å⁻¹ apart.", "The gap with spin–orbit coupling is HSE06's, less the 0.01 eV that the coupling takes from the gap in r²SCAN on this structure."]}, "run_times": {"this_property": ["HSE06 single point with band energies (6 atoms, 135 k-points, bands at 9 k-points): 19 s on 16 vCPUs (Intel Xeon).", "r²SCAN single point, 2 runs (6 atoms): 5 s (64 k-points) and 16 s (288 k-points) on 4 vCPUs (Intel Xeon).", "r²SCAN single point with band energies (6 atoms, 200 k-points, bands at 284 k-points): 6 s on 16 vCPUs (Intel Xeon).", "r²SCAN single point with band energies (6 atoms, 200 k-points, bands at 25 k-points): 16 s on 4 vCPUs (Intel Xeon).", "r²SCAN+SOC single point with band energies (6 atoms, 135 k-points, with a search for the band edges over many further k-points): 12 s on 16 vCPUs (Intel Xeon).", "Together these used 12 vCPU-minutes.", "Of these, the runs added for a study of the band edges with spin–orbit coupling (methods run: r²SCAN, r²SCAN+SOC) used 7.3 vCPU-minutes.", "A calculation may also rest on runs that weren't added for it."]}}